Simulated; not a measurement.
{"series": "Crystals of M(C6H9)(C5H5)(CO)2 (C6H9 is C1=CCCC[CH-]1; C5H5 is c1cc[cH-]c1)", "what_changes": "the metal M, or the crystal's form", "about": "These values are gathered from the members' own records, and the series may have further members that aren't given here. A pair of members is compared in the methods that have both. The methods disagree on it if two put it in opposite orders, each by more than any stated margin, and it's otherwise too close to tell if one is within that margin. Signs are counted likewise. A percentage is null where the mean size is within the margin. Agreement between methods doesn't show that they're right.", "quantities": [{"quantity": "the static energy of sublimation, in kJ/mol", "methods_and_checks": ["Plane-wave PAW DFT in VASP 6.6.1, at 520 eV, without spin–orbit coupling. rev-vdW-DF2 relaxed the crystal, with its cell and in its starting symmetry unless a mode at Γ proved clearly unstable, and the free molecule. r²SCAN-D4, r²SCAN+rVV10 and, in all but the dearest crystals, PBE0-D4 are single points on those structures. The compound is taken to stay this crystal and to evaporate whole: melting, other crystal forms, the loss of a ligand and decomposition weren't calculated, so a value doesn't show that it can be sublimed. In a check against measurements, rev-vdW-DF2 met our marks for enthalpies and temperatures, but missed our mark for changes between like compounds. They're mostly halides, carbonyls, cyclopentadienyls and β-diketonates, with no amide or alkoxide. Some vibrations, single points and gases' shapes were redone after its first scores. On 69 measured crystals the enthalpy's mean error was 13% in rev-vdW-DF2, 13% in r²SCAN-D4, 19% in r²SCAN+rVV10 and 11% in PBE0-D4, with biases of +8%, +3%, +17% and +3%. Part of that is the measurements', as two of one compound differ by 13% on average, in the 39 that have several. In rev-vdW-DF2 the change between 92 like pairs was off by 14 kJ/mol (81% of its mean size), with the right sign in 40 of the 53 changes of 10 kJ/mol or more. On 29, the kelvins at which a measured pressure is reached were off by 8%, 12%, 8% and 12%, in that order of methods, and the pressures by a mean 1.0, 1.6, 1.0 and 1.7 powers of ten. For the 16 metal-organics, hypothetical packings included, log10 of the calculated pressure over the measured one averaged +1.2, +1.9, +0.1 and +2.4, and 9 M(acac)3's entropies of sublimation were 12 to 20% too high, which r²SCAN+rVV10's high enthalpies offset. Hypothetical packings were off by 24% in 25 enthalpies and 15% in 6 temperatures, in rev-vdW-DF2. The worst temperature, ZrBr4's, was off by -44%."], "members": [{"member": "Cr(C6H9)(C5H5)(CO)2 in P2_1/c, COD 4062529", "rev-vdW-DF2": 105.9, "r²SCAN-D4": 95.1, "r²SCAN+rVV10": 110.2, "PBE0-D4": 91.2}, {"member": "Mo(C6H9)(C5H5)(CO)2 in P2_1/c, hypothetical, packed as its analogue in COD 4062529", "rev-vdW-DF2": 108.8, "r²SCAN-D4": 98.3, "r²SCAN+rVV10": 113.3, "PBE0-D4": 96.7}, {"member": "W(C6H9)(C5H5)(CO)2 in P2_1/c, hypothetical, packed as its analogue in COD 4062529", "rev-vdW-DF2": 113.7, "r²SCAN-D4": 103.8, "r²SCAN+rVV10": 118.9, "PBE0-D4": 103.8}], "agreement": {"margin": 2.0, "all methods": {"on_each_member's_sign": {"agree": 3, "disagree": 0}, "on_each_pair's_order": {"agree": 3, "disagree": 0}}, "r²SCAN-D4 against rev-vdW-DF2": {"on_each_member's_sign": {"agree": 3, "disagree": 0}, "on_each_pair's_order": {"agree": 3, "disagree": 0}, "mean_difference": -10.4, "mean_absolute_difference_as_percent_of_the_mean_size": 9.5, "mean_absolute_difference_in_changes_between_members_as_percent_of_their_mean_size": 11.5}, "r²SCAN+rVV10 against rev-vdW-DF2": {"on_each_member's_sign": {"agree": 3, "disagree": 0}, "on_each_pair's_order": {"agree": 3, "disagree": 0}, "mean_difference": 4.67, "mean_absolute_difference_as_percent_of_the_mean_size": 4.3, "mean_absolute_difference_in_changes_between_members_as_percent_of_their_mean_size": 11.5}, "PBE0-D4 against rev-vdW-DF2": {"on_each_member's_sign": {"agree": 3, "disagree": 0}, "on_each_pair's_order": {"agree": 3, "disagree": 0}, "mean_difference": -12.2, "mean_absolute_difference_as_percent_of_the_mean_size": 11.2, "mean_absolute_difference_in_changes_between_members_as_percent_of_their_mean_size": 61.5}}}]}